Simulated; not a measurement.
{"formula": "Th2Se5", "space_group": "Pbcn", "property": "the gap in a hybrid made for molecules, with unscreened exchange at long range", "method": {"name": "a long-range corrected hybrid, starting from the crystal as relaxed in r²SCAN", "program": "dft", "settings": {"hybrid": "CAM-B3LYP"}, "run_in": "CAM-B3LYP", "as_run": ["The DFT code calculated the crystal as relaxed in r²SCAN, with no atom moved, in CAM-B3LYP, which has 19% exact exchange at short range and 65% at long range, with parameters fitted to molecules."], "in_general": "CAM-B3LYP (Yanai et al., 2004) and LC-ωPBE (Vydrov and Scuseria, 2006) lack a crystal's screening. Spin–orbit coupling and zero-point motion are left out. Allowing for those, in our tests CAM-B3LYP's gaps were 1 to 3 eV too wide in semiconductors and main-group oxides, and LC-ωPBE's 4 to 5, reaching 5 and 7 with partly filled d shells. CAM-B3LYP was within about 1 eV in alkali halides and alkaline-earth fluorides. The DFT code gives the levels and the moments. Our own scripts find the band edges, taking levels between the k-mesh's points from a like hybrid of shorter range."}, "notes": ["The DFT code calculated the crystal as relaxed in r²SCAN, with no atom moved, in CAM-B3LYP, which has 19% exact exchange at short range and 65% at long range, with parameters fitted to molecules."], "values": {"band_gap_by_CAM-B3LYP_in_eV": 3.59}, "structure": {"cell": {"a": 8.029, "b": 10.722, "c": 8.041}, "sites": [["Th", "8d", 0.262, 0.1471, -0.0129], ["Se", "4c", 0, 0.7496, 0.25], ["Se", "8d", 0.11, 0.1021, 0.3596], ["Se", "8d", 0.1325, 0.3927, 0.1162]], "relaxed_in": "r²SCAN", "starting_structure": "a measured one from the Crystallography Open Database"}, "notes_on_the_results": {"notes": ["Band gap (CAM-B3LYP): 3.59 eV, indirect, from a point near k = (0.43, 0.49, 0.08) to a point near k = (0.43, 0, 0.08). At their nearest, the two edges' k-points lie 0.29 Å⁻¹ apart. The least direct gap is 3.63 eV, at a point near k = (0.43, 0, 0.08). r²SCAN's own gap is 1.04 eV, and its least direct gap is 1.07 eV. Here k is in the reciprocal axes of the conventional cell."]}, "run_times": {"this_calculation": ["CAM-B3LYP single point (28 atoms, 24 k-points): 6.8 min on 32 vCPUs (Intel Xeon).", "The DFT code, double-range-separated hybrid single point with band energies (28 atoms, 24 k-points, bands at 4 k-points): 6.0 min on 32 vCPUs (AMD EPYC).", "Together these used 6.8 vCPU-hours."]}}